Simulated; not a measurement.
{"formula": "AgCuHgGeS4", "space_group": "I-4", "property": "band gap", "method": {"name": "HSE06, without phonons or spin–orbit coupling, but for the values that name the coupling", "program": "dft", "known_error": "In our tests on 80 compounds of Cu or Ag, HSE06 missed the measured gap by 0.35 eV on average, and was usually too narrow."}, "notes": ["The change that spin–orbit coupling makes to the gap is from HSE06 made self-consistent with it.", "The remaining notes are on the crystal's structure and ground state.", "The ground state's two gaps alone don't show whether spin–orbit coupling has inverted the bands."], "structure": {"cell": {"a": 5.632, "c": 10.805}, "sites": [["Ag", "2a", 0, 0, 0], ["Cu", "2b", 0, 0, 0.5], ["Hg", "2c", 0, 0.5, 0.25], ["Ge", "2d", 0, 0.5, 0.75], ["S", "8g", 0.2051, 0.2579, 0.6237]], "relaxed_in": "r²SCAN", "starting_structure": "a calculated one from the Open Quantum Materials Database"}, "values": {"band_gap_eV": 1.04, "gap_type": "direct", "valence_top_at": "Γ", "conduction_bottom_at": "Γ", "least_direct_gap_eV": 1.04, "band_gap_with_spin_orbit_eV": 1.03, "least_direct_gap_with_spin_orbit_eV": 1.03}, "ground_state": {"method": "r²SCAN", "program": "dft", "energy_above_hull_meV_per_atom": 6, "band_gap_eV": 0.27, "band_gap_with_spin_orbit_eV": 0.25, "magnetic_order": "none"}, "run_times": {"this_property": ["HSE06 single point with band energies (8 atoms, 5×5×5 k-mesh, bands at 1 k-point): 49 s on 16 vCPUs (AMD EPYC).", "HSE06+SOC single point (8 atoms, 5×5×5 k-mesh): 4.7 min on 16 vCPUs (AMD EPYC).", "Together these used 88 vCPU-minutes."]}}